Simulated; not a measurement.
{"material": "amorphous La₀.₇Sc₀.₃O₁.₀₉N₀.₂₇ on 4H-SiC", "family": "amorphous insulators on GaN and silicon carbide", "design": {"channel": "4H-SiC", "host": "La", "guest": "Sc", "share": 0.3, "nitrogen": 0.2}, "what": "one periodic stack of amorphous La₀.₇Sc₀.₃O₁.₀₉N₀.₂₇ and 4H-SiC(0001), with two interfaces", "formula": "La27Sc12C120H24N13O51Si120", "method": "Quenched from the melt with the learned potential PET-MAD, and partly relaxed in r²SCAN with the channel's inner planes held. The barriers use this stack's line-up, HSE06 edges for the channel, and dielectric-dependent PBE0 edges for the vibrating glass. The channel is two mirrored halves, whose backs are capped with hydrogen and face each other across a gap.", "check_against_measurements": {"summary": "Barriers for holes were compared with 18 photoemission values from three groups, mostly of simple oxides on GaN. A change of insulator within one group's values was 0.63 eV off, against 1.03 eV for predicting no change, but among the metal oxides alone it was hardly better than predicting no change. Barriers for electrons failed the same check (1.6 eV off, no better than no change), and oxynitrides, the interface's own dipole and the other properties are unchecked.", "properties": {"barrier for holes": {"bar": "missed, with an error in a change of 0.63 eV, where 0.5 was allowed and predicting no change gives 1.03", "least_change_taken_as_resolved": "0.65 eV"}}, "failed": {"barrier for electrons": "an error in a change of 1.63 eV, against a bar of 0.50 and 1.60 for predicting no change"}}, "known_limit": "Against 12 measured cases on GaN and SiC, ten of this method's conduction edges were within about 0.8 eV, as often high as low. MgO's was about 3 eV too low, and that of an oxide of Al and Ti 1.5 eV too high. So a change in the barrier for electrons between insulators was no better than predicting none.", "caveats": ["By our own rule, a cell is partly crystallised if its cations' strongest Bragg peak is over half a perfect crystal's. Glassy ones have 0.15 to 0.4 of it, and some lie between.", "The hybrid's gaps of these glasses can miss those of real films by about 2 eV either way. Silica's is 9.9 eV against a measured 8.9 (Afanas'ev and Stesmans, 2000), and MgO's barriers on GaN are 2.3 eV for holes and 0.1 for electrons, against a measured 1.2 and 2.8 (Supardan and colleagues, 2019)."], "quench_ps": 13.8, "partly_crystallised": false, "strongest_bragg_peak_of_the_cations": 0.275, "barriers_ev": {"electrons": 0.319, "holes": 0.345}, "r2scan_gap_at_one_k_point_ev": 0.848, "largest_force_left_ev_angstrom": 0.329, "structure_from_learned_potential": {"lattice_angstrom": [[9.228, 5.328, 0.0], [-9.228, 5.328, 0.0], [0.0, 0.0, 46.783]], "sites_fractional": [["Si", 0.9997, 0.5003, 0.5821], ["Si", 0.1611, 0.8324, 0.5876], ["Si", 0.005, 0.0106, 0.5901], ["Si", 0.1651, 0.3469, 0.5864], ["Si", 0.3317, 0.6714, 0.5871], ["Si", 0.3368, 0.1626, 0.5862], ["Si", 0.4936, 0.497, 0.5884], ["Si", 0.6725, 0.8371, 0.5888], ["Si", 0.5029, 0.0019, 0.5869], ["Si", 0.6682, 0.3325, 0.5753], ["Si", 0.8244, 0.6585, 0.5887], ["Si", 0.8368, 0.1726, 0.5853], ["C", 0.166, 0.6699, 0.5723], ["C", 0.3328, 0.9963, 0.573], ["C", 0.173, 0.1746, 0.5742], ["C", 0.3341, 0.5065, 0.5724], ["C", 0.5027, 0.8361, 0.5737], ["C", 0.5003, 0.3328, 0.5721], ["C", 0.6628, 0.6648, 0.5737], ["C", 0.8369, 0.0045, 0.5735], ["C", 0.6664, 0.1644, 0.571], ["C", 0.8343, 0.5015, 0.5707], ["C", 0.9953, 0.8339, 0.5747], ["C", 0.9985, 0.3351, 0.5703], ["Si", 0.1667, 0.6672, 0.5319], ["Si", 0.3324, 0.9985, 0.5324], ["Si", 0.1673, 0.1676, 0.5332], ["Si", 0.3342, 0.5019, 0.5325], ["Si", 0.5005, 0.8333, 0.533], ["Si", 0.4988, 0.3336, 0.5312], ["Si", 0.6659, 0.6671, 0.5333], ["Si", 0.8345, 0.0001, 0.533], ["Si", 0.6663, 0.1647, 0.5307], ["Si", 0.8344, 0.5015, 0.5305], ["Si", 0.9985, 0.8341, 0.5336], ["Si", 0.0003, 0.3334, 0.531], ["C", 0.1667, 0.5, 0.5186], ["C", 0.3333, 0.8333, 0.5186], ["C", 0.1667, 1.0, 0.5186], ["C", 0.3333, 0.3333, 0.5186], ["C", 0.5, 0.6667, 0.5186], ["C", 0.5, 0.1667, 0.5186], ["C", 0.6667, 0.5, 0.5186], ["C", 0.8333, 0.8333, 0.5186], ["C", 0.6667, 1.0, 0.5186], ["C", 0.8333, 0.3333, 0.5186], ["C", 0.0, 0.6667, 0.5186], ["C", 0.0, 0.1667, 0.5186], ["Si", 0.1667, 0.5, 0.4781], ["Si", 0.3333, 0.8333, 0.4781], ["Si", 0.1667, 1.0, 0.4781], ["Si", 0.3333, 0.3333, 0.4781], ["Si", 0.5, 0.6667, 0.4781], ["Si", 0.5, 0.1667, 0.4781], ["Si", 0.6667, 0.5, 0.4781], ["Si", 0.8333, 0.8333, 0.4781], ["Si", 0.6667, 1.0, 0.4781], ["Si", 0.8333, 0.3333, 0.4781], ["Si", 0.0, 0.6667, 0.4781], ["Si", 0.0, 0.1667, 0.4781], ["C", 0.1667, 0.6667, 0.4646], ["C", 0.3333, 0.0, 0.4646], ["C", 0.1667, 0.1667, 0.4646], ["C", 0.3333, 0.5, 0.4646], ["C", 0.5, 0.8333, 0.4646], ["C", 0.5, 0.3333, 0.4646], ["C", 0.6667, 0.6667, 0.4646], ["C", 0.8333, 0.0, 0.4646], ["C", 0.6667, 0.1667, 0.4646], ["C", 0.8333, 0.5, 0.4646], ["C", 0.0, 0.8333, 0.4646], ["C", 0.0, 0.3333, 0.4646], ["Si", 0.1667, 0.6667, 0.4243], ["Si", 0.3333, 0.0, 0.4243], ["Si", 0.1667, 0.1667, 0.4243], ["Si", 0.3333, 0.5, 0.4243], ["Si", 0.5, 0.8333, 0.4243], ["Si", 0.5, 0.3333, 0.4243], ["Si", 0.6667, 0.6667, 0.4243], ["Si", 0.8333, 0.0, 0.4243], ["Si", 0.6667, 0.1667, 0.4243], ["Si", 0.8333, 0.5, 0.4243], ["Si", 0.0, 0.8333, 0.4243], ["Si", 0.0, 0.3333, 0.4243], ["C", 1.0, 0.5, 0.411], ["C", 0.1667, 0.8333, 0.411], ["C", 0.0, 0.0, 0.411], ["C", 0.1667, 0.3333, 0.411], ["C", 0.3333, 0.6667, 0.411], ["C", 0.3333, 0.1667, 0.411], ["C", 0.5, 0.5, 0.411], ["C", 0.6667, 0.8333, 0.411], ["C", 0.5, 1.0, 0.411], ["C", 0.6667, 0.3333, 0.411], ["C", 0.8333, 0.6667, 0.411], ["C", 0.8333, 0.1667, 0.411], ["Si", 1.0, 0.5, 0.3705], ["Si", 0.1667, 0.8333, 0.3705], ["Si", 0.0, 0.0, 0.3705], ["Si", 0.1667, 0.3333, 0.3705], ["Si", 0.3333, 0.6667, 0.3705], ["Si", 0.3333, 0.1667, 0.3705], ["Si", 0.5, 0.5, 0.3705], ["Si", 0.6667, 0.8333, 0.3705], ["Si", 0.5, 1.0, 0.3705], ["Si", 0.6667, 0.3333, 0.3705], ["Si", 0.8333, 0.6667, 0.3705], ["Si", 0.8333, 0.1667, 0.3705], ["C", 0.1667, 0.6667, 0.357], ["C", 0.3333, 0.0, 0.357], ["C", 0.1667, 0.1667, 0.357], ["C", 0.3333, 0.5, 0.357], ["C", 0.5, 0.8333, 0.357], ["C", 0.5, 0.3333, 0.357], ["C", 0.6667, 0.6667, 0.357], ["C", 0.8333, 0.0, 0.357], ["C", 0.6667, 0.1667, 0.357], ["C", 0.8333, 0.5, 0.357], ["C", 0.0, 0.8333, 0.357], ["C", 0.0, 0.3333, 0.357], ["H", 0.1667, 0.6667, 0.3341], ["H", 0.3333, 0.0, 0.3341], ["H", 0.1667, 0.1667, 0.3341], ["H", 0.3333, 0.5, 0.3341], ["H", 0.5, 0.8333, 0.3341], ["H", 0.5, 0.3333, 0.3341], ["H", 0.6667, 0.6667, 0.3341], ["H", 0.8333, 0.0, 0.3341], ["H", 0.6667, 0.1667, 0.3341], ["H", 0.8333, 0.5, 0.3341], ["H", 0.0, 0.8333, 0.3341], ["H", 0.0, 0.3333, 0.3341], ["Si", 0.9997, 0.5002, 0.0015], ["Si", 0.165, 0.8305, 0.9998], ["Si", 0.0016, 0.0001, 0.9994], ["Si", 0.1724, 0.3375, 0.997], ["Si", 0.3339, 0.6682, 0.999], ["Si", 0.3325, 0.1683, 0.0033], ["Si", 0.5025, 0.5039, 0.999], ["Si", 0.6684, 0.8353, 0.9986], ["Si", 0.4978, 0.0042, 0.9996], ["Si", 0.6673, 0.3341, 0.0016], ["Si", 0.8309, 0.6632, 0.999], ["Si", 0.8348, 0.1668, 0.0006], ["C", 0.1676, 0.6669, 0.0137], ["C", 0.3303, 0.9985, 0.014], ["C", 0.1652, 0.1685, 0.0135], ["C", 0.3363, 0.5031, 0.0128], ["C", 0.5008, 0.8363, 0.0123], ["C", 0.5011, 0.3364, 0.0137], ["C", 0.6677, 0.6686, 0.0131], ["C", 0.8348, 0.0003, 0.0131], ["C", 0.6669, 0.1669, 0.0138], ["C", 0.833, 0.5003, 0.0144], ["C", 0.9988, 0.8315, 0.0127], ["C", 0.0027, 0.3339, 0.0132], ["Si", 0.1672, 0.6669, 0.0538], ["Si", 0.3325, 0.9996, 0.0542], ["Si", 0.1663, 0.1672, 0.0537], ["Si", 0.3338, 0.5006, 0.0532], ["Si", 0.5002, 0.8337, 0.0531], ["Si", 0.4998, 0.334, 0.0541], ["Si", 0.6667, 0.6672, 0.0534], ["Si", 0.8336, 0.9998, 0.0535], ["Si", 0.6668, 0.1664, 0.054], ["Si", 0.8333, 0.5004, 0.0542], ["Si", 0.9996, 0.8329, 0.0534], ["Si", 0.001, 0.3333, 0.0535], ["C", 0.1667, 0.5, 0.0672], ["C", 0.3333, 0.8333, 0.0672], ["C", 0.1667, 1.0, 0.0672], ["C", 0.3333, 0.3333, 0.0672], ["C", 0.5, 0.6667, 0.0672], ["C", 0.5, 0.1667, 0.0672], ["C", 0.6667, 0.5, 0.0672], ["C", 0.8333, 0.8333, 0.0672], ["C", 0.6667, 1.0, 0.0672], ["C", 0.8333, 0.3333, 0.0672], ["C", 0.0, 0.6667, 0.0672], ["C", 0.0, 0.1667, 0.0672], ["Si", 0.1667, 0.5, 0.1076], ["Si", 0.3333, 0.8333, 0.1076], ["Si", 0.1667, 1.0, 0.1076], ["Si", 0.3333, 0.3333, 0.1076], ["Si", 0.5, 0.6667, 0.1076], ["Si", 0.5, 0.1667, 0.1076], ["Si", 0.6667, 0.5, 0.1076], ["Si", 0.8333, 0.8333, 0.1076], ["Si", 0.6667, 1.0, 0.1076], ["Si", 0.8333, 0.3333, 0.1076], ["Si", 0.0, 0.6667, 0.1076], ["Si", 0.0, 0.1667, 0.1076], ["C", 0.1667, 0.6667, 0.1211], ["C", 0.3333, 0.0, 0.1211], ["C", 0.1667, 0.1667, 0.1211], ["C", 0.3333, 0.5, 0.1211], ["C", 0.5, 0.8333, 0.1211], ["C", 0.5, 0.3333, 0.1211], ["C", 0.6667, 0.6667, 0.1211], ["C", 0.8333, 0.0, 0.1211], ["C", 0.6667, 0.1667, 0.1211], ["C", 0.8333, 0.5, 0.1211], ["C", 0.0, 0.8333, 0.1211], ["C", 0.0, 0.3333, 0.1211], ["Si", 0.1667, 0.6667, 0.1615], ["Si", 0.3333, 0.0, 0.1615], ["Si", 0.1667, 0.1667, 0.1615], ["Si", 0.3333, 0.5, 0.1615], ["Si", 0.5, 0.8333, 0.1615], ["Si", 0.5, 0.3333, 0.1615], ["Si", 0.6667, 0.6667, 0.1615], ["Si", 0.8333, 0.0, 0.1615], ["Si", 0.6667, 0.1667, 0.1615], ["Si", 0.8333, 0.5, 0.1615], ["Si", 0.0, 0.8333, 0.1615], ["Si", 0.0, 0.3333, 0.1615], ["C", 1.0, 0.5, 0.1748], ["C", 0.1667, 0.8333, 0.1748], ["C", 0.0, 0.0, 0.1748], ["C", 0.1667, 0.3333, 0.1748], ["C", 0.3333, 0.6667, 0.1748], ["C", 0.3333, 0.1667, 0.1748], ["C", 0.5, 0.5, 0.1748], ["C", 0.6667, 0.8333, 0.1748], ["C", 0.5, 1.0, 0.1748], ["C", 0.6667, 0.3333, 0.1748], ["C", 0.8333, 0.6667, 0.1748], ["C", 0.8333, 0.1667, 0.1748], ["Si", 1.0, 0.5, 0.2153], ["Si", 0.1667, 0.8333, 0.2153], ["Si", 0.0, 0.0, 0.2153], ["Si", 0.1667, 0.3333, 0.2153], ["Si", 0.3333, 0.6667, 0.2153], ["Si", 0.3333, 0.1667, 0.2153], ["Si", 0.5, 0.5, 0.2153], ["Si", 0.6667, 0.8333, 0.2153], ["Si", 0.5, 1.0, 0.2153], ["Si", 0.6667, 0.3333, 0.2153], ["Si", 0.8333, 0.6667, 0.2153], ["Si", 0.8333, 0.1667, 0.2153], ["C", 0.1667, 0.6667, 0.2288], ["C", 0.3333, 0.0, 0.2288], ["C", 0.1667, 0.1667, 0.2288], ["C", 0.3333, 0.5, 0.2288], ["C", 0.5, 0.8333, 0.2288], ["C", 0.5, 0.3333, 0.2288], ["C", 0.6667, 0.6667, 0.2288], ["C", 0.8333, 0.0, 0.2288], ["C", 0.6667, 0.1667, 0.2288], ["C", 0.8333, 0.5, 0.2288], ["C", 0.0, 0.8333, 0.2288], ["C", 0.0, 0.3333, 0.2288], ["H", 0.1667, 0.6667, 0.2516], ["H", 0.3333, 0.0, 0.2516], ["H", 0.1667, 0.1667, 0.2516], ["H", 0.3333, 0.5, 0.2516], ["H", 0.5, 0.8333, 0.2516], ["H", 0.5, 0.3333, 0.2516], ["H", 0.6667, 0.6667, 0.2516], ["H", 0.8333, 0.0, 0.2516], ["H", 0.6667, 0.1667, 0.2516], ["H", 0.8333, 0.5, 0.2516], ["H", 0.0, 0.8333, 0.2516], ["H", 0.0, 0.3333, 0.2516], ["O", 0.4847, 0.0184, 0.9654], ["O", 0.5149, 0.5071, 0.9641], ["O", 0.3091, 0.7302, 0.8354], ["La", 0.7165, 0.0409, 0.6534], ["Sc", 0.7434, 0.7932, 0.7243], ["Sc", 0.1392, 0.6543, 0.9381], ["O", 0.82, 0.6483, 0.9643], ["Sc", 0.7482, 0.0847, 0.7498], ["O", 0.7103, 0.0505, 0.7959], ["O", 0.0552, 0.407, 0.7019], ["O", 0.0145, 0.2281, 0.8558], ["N", 0.6812, 0.8456, 0.6253], ["O", 0.2744, 0.764, 0.7407], ["Sc", 0.8823, 0.5317, 0.8916], ["Sc", 0.1587, 0.2245, 0.7763], ["O", 0.2319, 0.2775, 0.6764], ["Sc", 0.2862, 0.0752, 0.81], ["O", 0.9921, 0.5018, 0.9666], ["La", 0.279, 0.0599, 0.9393], ["O", 0.9576, 0.5411, 0.7871], ["O", 0.1688, 0.8266, 0.9646], ["N", 0.72, 0.5784, 0.9006], ["O", 0.2965, 0.6946, 0.9097], ["O", 0.4663, 0.8518, 0.6795], ["La", 0.0139, 0.1765, 0.9308], ["O", 0.4161, 0.3023, 0.9198], ["Sc", 0.7942, 0.5442, 0.7616], ["N", 0.5392, 0.2669, 0.6863], ["N", 0.8042, 0.6141, 0.6236], ["O", 0.0879, 0.0535, 0.8039], ["O", 0.5891, 0.6676, 0.6963], ["O", 0.703, 0.2526, 0.7557], ["La", 0.8256, 0.8947, 0.7945], ["O", 0.7797, 0.0461, 0.9075], ["O", 0.9591, 0.1501, 0.7569], ["Sc", 0.2189, 0.2362, 0.6358], ["O", 0.6999, 0.4943, 0.8043], ["La", 0.4535, 0.1808, 0.7472], ["N", 0.1497, 0.3688, 0.6218], ["O", 0.3604, 0.5526, 0.7362], ["O", 0.9252, 0.9084, 0.7018], ["Sc", 0.4436, 0.7595, 0.7202], ["La", 0.4787, 0.5172, 0.7821], ["Sc", 0.898, 0.616, 0.8224], ["La", 0.7527, 0.2874, 0.8068], ["O", 0.3545, 0.1583, 0.6212], ["Sc", 0.8315, 0.3314, 0.9441], ["O", 0.3281, 0.6704, 0.964], ["N", 0.0256, 0.0344, 0.6264], ["O", 0.2398, 0.1979, 0.7367], ["La", 0.0798, 0.4938, 0.6504], ["O", 0.3192, 0.6804, 0.6218], ["N", 0.1848, 0.3385, 0.9612], ["O", 0.5825, 0.438, 0.7452], ["La", 0.0749, 0.8191, 0.728], ["O", 0.3877, 0.011, 0.7834], ["O", 0.408, 0.0188, 0.904], ["O", 0.048, 0.7176, 0.9074], ["N", 0.9097, 0.479, 0.8505], ["La", 0.2518, 0.8294, 0.8738], ["O", 0.159, 0.8282, 0.6225], ["La", 0.6222, 0.3607, 0.6384], ["O", 0.3926, 0.4525, 0.861], ["Sc", 0.6189, 0.437, 0.9345], ["La", 0.4351, 0.4136, 0.7038], ["O", 0.9845, 0.4092, 0.913], ["N", 0.2672, 0.0501, 0.8523], ["La", 0.4953, 0.6617, 0.6488], ["La", 0.6138, 0.6563, 0.8629], ["O", 0.5233, 0.0252, 0.6217], ["La", 0.0369, 0.172, 0.7064], ["N", 0.4699, 0.4599, 0.624], ["La", 0.1262, 0.5162, 0.7503], ["La", 0.4712, 0.2482, 0.8738], ["La", 0.1917, 0.4676, 0.8397], ["La", 0.7895, 0.3476, 0.7043], ["O", 0.5876, 0.7278, 0.8121], ["O", 0.6706, 0.3384, 0.9667], ["O", 0.3731, 0.2622, 0.7892], ["La", 0.0413, 0.0254, 0.8588], ["O", 0.1303, 0.8241, 0.6824], ["O", 0.6131, 0.1836, 0.8457], ["O", 0.707, 0.3219, 0.9099], ["O", 0.8328, 0.1697, 0.9654], ["O", 0.6741, 0.8398, 0.9639], ["La", 0.4631, 0.8492, 0.7959], ["La", 0.5424, 0.9066, 0.9288], ["O", 0.8409, 0.3925, 0.6585], ["O", 0.7868, 0.1202, 0.7058], ["La", 0.9439, 0.8187, 0.6507], ["O", 0.5786, 0.7325, 0.9061], ["N", 0.6186, 0.863, 0.7474], ["La", 0.3403, 0.9593, 0.6575], ["N", 0.2188, 0.4282, 0.7916], ["O", 0.0087, 0.0002, 0.9646], ["O", 0.8319, 0.1971, 0.6191], ["La", 0.8082, 0.2166, 0.8748], ["O", 0.8776, 0.7886, 0.8384], ["La", 0.3605, 0.5158, 0.9281], ["O", 0.0755, 0.0194, 0.908], ["O", 0.9334, 0.5738, 0.7288], ["N", 0.8444, 0.7536, 0.7582], ["La", 0.8268, 0.7988, 0.929]]}, "structure_after_r2scan": {"lattice_angstrom": [[9.228, 5.328, 0.0], [-9.228, 5.328, 0.0], [0.0, 0.0, 46.783]], "sites_fractional": [["Si", 0.9985, 0.5004, 0.578], ["Si", 0.1621, 0.8345, 0.5873], ["Si", 0.9998, 0.0062, 0.5902], ["Si", 0.1669, 0.3488, 0.5879], ["Si", 0.3325, 0.6714, 0.5869], ["Si", 0.3359, 0.1608, 0.5859], ["Si", 0.4968, 0.495, 0.5881], ["Si", 0.6683, 0.8316, 0.5883], ["Si", 0.5011, 0.9991, 0.5863], ["Si", 0.6654, 0.3302, 0.5744], ["Si", 0.8266, 0.6589, 0.5878], ["Si", 0.8329, 0.1711, 0.5858], ["C", 0.1648, 0.6692, 0.5724], ["C", 0.3324, 0.9954, 0.5724], ["C", 0.1704, 0.1734, 0.5749], ["C", 0.3349, 0.5058, 0.573], ["C", 0.5013, 0.8343, 0.5731], ["C", 0.4984, 0.3308, 0.5714], ["C", 0.6641, 0.6634, 0.5731], ["C", 0.8336, 0.003, 0.5738], ["C", 0.6651, 0.1632, 0.5708], ["C", 0.8321, 0.4991, 0.5701], ["C", 0.9958, 0.8339, 0.5743], ["C", 0.9984, 0.3339, 0.5713], ["Si", 0.167, 0.6674, 0.5314], ["Si", 0.3322, 0.9984, 0.5323], ["Si", 0.1672, 0.1676, 0.5336], ["Si", 0.3347, 0.5017, 0.5329], ["Si", 0.5004, 0.8327, 0.5328], ["Si", 0.4984, 0.3331, 0.5309], ["Si", 0.6661, 0.6671, 0.5331], ["Si", 0.8338, 0.9999, 0.5332], ["Si", 0.6657, 0.1641, 0.5305], ["Si", 0.8337, 0.5011, 0.5297], ["Si", 0.9986, 0.8346, 0.5335], ["Si", 0.0004, 0.3326, 0.5311], ["C", 0.1667, 0.5, 0.5186], ["C", 0.3333, 0.8333, 0.5186], ["C", 0.1667, 1.0, 0.5186], ["C", 0.3333, 0.3333, 0.5186], ["C", 0.5, 0.6667, 0.5186], ["C", 0.5, 0.1667, 0.5186], ["C", 0.6667, 0.5, 0.5186], ["C", 0.8333, 0.8333, 0.5186], ["C", 0.6667, 1.0, 0.5186], ["C", 0.8333, 0.3333, 0.5186], ["C", 0.0, 0.6667, 0.5186], ["C", 0.0, 0.1667, 0.5186], ["Si", 0.1667, 0.5, 0.4781], ["Si", 0.3333, 0.8333, 0.4781], ["Si", 0.1667, 1.0, 0.4781], ["Si", 0.3333, 0.3333, 0.4781], ["Si", 0.5, 0.6667, 0.4781], ["Si", 0.5, 0.1667, 0.4781], ["Si", 0.6667, 0.5, 0.4781], ["Si", 0.8333, 0.8333, 0.4781], ["Si", 0.6667, 1.0, 0.4781], ["Si", 0.8333, 0.3333, 0.4781], ["Si", 0.0, 0.6667, 0.4781], ["Si", 0.0, 0.1667, 0.4781], ["C", 0.1667, 0.6667, 0.4646], ["C", 0.3333, 0.0, 0.4646], ["C", 0.1667, 0.1667, 0.4646], ["C", 0.3333, 0.5, 0.4646], ["C", 0.5, 0.8333, 0.4646], ["C", 0.5, 0.3333, 0.4646], ["C", 0.6667, 0.6667, 0.4646], ["C", 0.8333, 0.0, 0.4646], ["C", 0.6667, 0.1667, 0.4646], ["C", 0.8333, 0.5, 0.4646], ["C", 0.0, 0.8333, 0.4646], ["C", 0.0, 0.3333, 0.4646], ["Si", 0.1667, 0.6667, 0.4243], ["Si", 0.3333, 0.0, 0.4243], ["Si", 0.1667, 0.1667, 0.4243], ["Si", 0.3333, 0.5, 0.4243], ["Si", 0.5, 0.8333, 0.4243], ["Si", 0.5, 0.3333, 0.4243], ["Si", 0.6667, 0.6667, 0.4243], ["Si", 0.8333, 0.0, 0.4243], ["Si", 0.6667, 0.1667, 0.4243], ["Si", 0.8333, 0.5, 0.4243], ["Si", 0.0, 0.8333, 0.4243], ["Si", 0.0, 0.3333, 0.4243], ["C", 1.0, 0.5, 0.411], ["C", 0.1667, 0.8333, 0.411], ["C", 0.0, 0.0, 0.411], ["C", 0.1667, 0.3333, 0.411], ["C", 0.3333, 0.6667, 0.411], ["C", 0.3333, 0.1667, 0.411], ["C", 0.5, 0.5, 0.411], ["C", 0.6667, 0.8333, 0.411], ["C", 0.5, 1.0, 0.411], ["C", 0.6667, 0.3333, 0.411], ["C", 0.8333, 0.6667, 0.411], ["C", 0.8333, 0.1667, 0.411], ["Si", 1.0, 0.5, 0.3705], ["Si", 0.1667, 0.8333, 0.3705], ["Si", 0.0, 0.0, 0.3705], ["Si", 0.1667, 0.3333, 0.3705], ["Si", 0.3333, 0.6667, 0.3705], ["Si", 0.3333, 0.1667, 0.3705], ["Si", 0.5, 0.5, 0.3705], ["Si", 0.6667, 0.8333, 0.3705], ["Si", 0.5, 1.0, 0.3705], ["Si", 0.6667, 0.3333, 0.3705], ["Si", 0.8333, 0.6667, 0.3705], ["Si", 0.8333, 0.1667, 0.3705], ["C", 0.1667, 0.6667, 0.357], ["C", 0.3333, 0.0, 0.357], ["C", 0.1667, 0.1667, 0.357], ["C", 0.3333, 0.5, 0.357], ["C", 0.5, 0.8333, 0.357], ["C", 0.5, 0.3333, 0.357], ["C", 0.6667, 0.6667, 0.357], ["C", 0.8333, 0.0, 0.357], ["C", 0.6667, 0.1667, 0.357], ["C", 0.8333, 0.5, 0.357], ["C", 0.0, 0.8333, 0.357], ["C", 0.0, 0.3333, 0.357], ["H", 0.1667, 0.6667, 0.3341], ["H", 0.3333, 0.0, 0.3341], ["H", 0.1667, 0.1667, 0.3341], ["H", 0.3333, 0.5, 0.3341], ["H", 0.5, 0.8333, 0.3341], ["H", 0.5, 0.3333, 0.3341], ["H", 0.6667, 0.6667, 0.3341], ["H", 0.8333, 0.0, 0.3341], ["H", 0.6667, 0.1667, 0.3341], ["H", 0.8333, 0.5, 0.3341], ["H", 0.0, 0.8333, 0.3341], ["H", 0.0, 0.3333, 0.3341], ["Si", 0.997, 0.4958, 0.0011], ["Si", 0.1616, 0.8246, 0.9995], ["Si", 0.0001, 0.9961, 0.9996], ["Si", 0.1727, 0.3384, 0.9968], ["Si", 0.3334, 0.6664, 0.9986], ["Si", 0.3327, 0.1671, 0.0085], ["Si", 0.5034, 0.5038, 0.9988], ["Si", 0.6678, 0.8341, 0.9986], ["Si", 0.4997, 0.0038, 0.9992], ["Si", 0.6699, 0.3317, 0.0012], ["Si", 0.8308, 0.6617, 0.9993], ["Si", 0.8366, 0.1658, 0.0017], ["C", 0.1661, 0.6633, 0.0134], ["C", 0.3295, 0.9968, 0.0133], ["C", 0.1655, 0.1672, 0.0131], ["C", 0.3369, 0.502, 0.0126], ["C", 0.4999, 0.8353, 0.0121], ["C", 0.502, 0.3345, 0.0132], ["C", 0.6674, 0.6674, 0.0131], ["C", 0.835, 0.998, 0.0135], ["C", 0.6673, 0.1652, 0.014], ["C", 0.8324, 0.4984, 0.0144], ["C", 0.9989, 0.8297, 0.013], ["C", 0.0039, 0.3331, 0.0137], ["Si", 0.1664, 0.6657, 0.0536], ["Si", 0.3321, 0.9984, 0.0545], ["Si", 0.1654, 0.1669, 0.0543], ["Si", 0.3339, 0.501, 0.053], ["Si", 0.5004, 0.8335, 0.0529], ["Si", 0.5009, 0.3347, 0.0546], ["Si", 0.6665, 0.6673, 0.0532], ["Si", 0.8332, 0.9988, 0.0536], ["Si", 0.6673, 0.1661, 0.0539], ["Si", 0.8335, 0.4999, 0.054], ["Si", 0.9989, 0.8318, 0.0534], ["Si", 0.0014, 0.3338, 0.0536], ["C", 0.1667, 0.5, 0.0672], ["C", 0.3333, 0.8333, 0.0672], ["C", 0.1667, 1.0, 0.0672], ["C", 0.3333, 0.3333, 0.0672], ["C", 0.5, 0.6667, 0.0672], ["C", 0.5, 0.1667, 0.0672], ["C", 0.6667, 0.5, 0.0672], ["C", 0.8333, 0.8333, 0.0672], ["C", 0.6667, 1.0, 0.0672], ["C", 0.8333, 0.3333, 0.0672], ["C", 0.0, 0.6667, 0.0672], ["C", 0.0, 0.1667, 0.0672], ["Si", 0.1667, 0.5, 0.1076], ["Si", 0.3333, 0.8333, 0.1076], ["Si", 0.1667, 1.0, 0.1076], ["Si", 0.3333, 0.3333, 0.1076], ["Si", 0.5, 0.6667, 0.1076], ["Si", 0.5, 0.1667, 0.1076], ["Si", 0.6667, 0.5, 0.1076], ["Si", 0.8333, 0.8333, 0.1076], ["Si", 0.6667, 1.0, 0.1076], ["Si", 0.8333, 0.3333, 0.1076], ["Si", 0.0, 0.6667, 0.1076], ["Si", 0.0, 0.1667, 0.1076], ["C", 0.1667, 0.6667, 0.1211], ["C", 0.3333, 0.0, 0.1211], ["C", 0.1667, 0.1667, 0.1211], ["C", 0.3333, 0.5, 0.1211], ["C", 0.5, 0.8333, 0.1211], ["C", 0.5, 0.3333, 0.1211], ["C", 0.6667, 0.6667, 0.1211], ["C", 0.8333, 0.0, 0.1211], ["C", 0.6667, 0.1667, 0.1211], ["C", 0.8333, 0.5, 0.1211], ["C", 0.0, 0.8333, 0.1211], ["C", 0.0, 0.3333, 0.1211], ["Si", 0.1667, 0.6667, 0.1615], ["Si", 0.3333, 0.0, 0.1615], ["Si", 0.1667, 0.1667, 0.1615], ["Si", 0.3333, 0.5, 0.1615], ["Si", 0.5, 0.8333, 0.1615], ["Si", 0.5, 0.3333, 0.1615], ["Si", 0.6667, 0.6667, 0.1615], ["Si", 0.8333, 0.0, 0.1615], ["Si", 0.6667, 0.1667, 0.1615], ["Si", 0.8333, 0.5, 0.1615], ["Si", 0.0, 0.8333, 0.1615], ["Si", 0.0, 0.3333, 0.1615], ["C", 1.0, 0.5, 0.1748], ["C", 0.1667, 0.8333, 0.1748], ["C", 0.0, 0.0, 0.1748], ["C", 0.1667, 0.3333, 0.1748], ["C", 0.3333, 0.6667, 0.1748], ["C", 0.3333, 0.1667, 0.1748], ["C", 0.5, 0.5, 0.1748], ["C", 0.6667, 0.8333, 0.1748], ["C", 0.5, 1.0, 0.1748], ["C", 0.6667, 0.3333, 0.1748], ["C", 0.8333, 0.6667, 0.1748], ["C", 0.8333, 0.1667, 0.1748], ["Si", 1.0, 0.5, 0.2153], ["Si", 0.1667, 0.8333, 0.2153], ["Si", 0.0, 0.0, 0.2153], ["Si", 0.1667, 0.3333, 0.2153], ["Si", 0.3333, 0.6667, 0.2153], ["Si", 0.3333, 0.1667, 0.2153], ["Si", 0.5, 0.5, 0.2153], ["Si", 0.6667, 0.8333, 0.2153], ["Si", 0.5, 1.0, 0.2153], ["Si", 0.6667, 0.3333, 0.2153], ["Si", 0.8333, 0.6667, 0.2153], ["Si", 0.8333, 0.1667, 0.2153], ["C", 0.1667, 0.6667, 0.2288], ["C", 0.3333, 0.0, 0.2288], ["C", 0.1667, 0.1667, 0.2288], ["C", 0.3333, 0.5, 0.2288], ["C", 0.5, 0.8333, 0.2288], ["C", 0.5, 0.3333, 0.2288], ["C", 0.6667, 0.6667, 0.2288], ["C", 0.8333, 0.0, 0.2288], ["C", 0.6667, 0.1667, 0.2288], ["C", 0.8333, 0.5, 0.2288], ["C", 0.0, 0.8333, 0.2288], ["C", 0.0, 0.3333, 0.2288], ["H", 0.1667, 0.6667, 0.2516], ["H", 0.3333, 0.0, 0.2516], ["H", 0.1667, 0.1667, 0.2516], ["H", 0.3333, 0.5, 0.2516], ["H", 0.5, 0.8333, 0.2516], ["H", 0.5, 0.3333, 0.2516], ["H", 0.6667, 0.6667, 0.2516], ["H", 0.8333, 0.0, 0.2516], ["H", 0.6667, 0.1667, 0.2516], ["H", 0.8333, 0.5, 0.2516], ["H", 0.0, 0.8333, 0.2516], ["H", 0.0, 0.3333, 0.2516], ["O", 0.4832, 0.0187, 0.9652], ["O", 0.5159, 0.5025, 0.9639], ["O", 0.3041, 0.709, 0.833], ["La", 0.7208, 0.0227, 0.6522], ["Sc", 0.746, 0.7574, 0.7228], ["Sc", 0.1335, 0.6344, 0.9376], ["O", 0.8224, 0.6482, 0.9648], ["Sc", 0.7492, 0.0568, 0.7484], ["O", 0.7043, 0.019, 0.7938], ["O", 0.0605, 0.3845, 0.6997], ["O", 0.0107, 0.2106, 0.8541], ["N", 0.669, 0.8277, 0.6247], ["O", 0.2856, 0.7335, 0.7425], ["Sc", 0.8796, 0.5295, 0.8926], ["Sc", 0.1596, 0.1972, 0.7752], ["O", 0.2327, 0.2352, 0.6758], ["Sc", 0.2822, 0.0469, 0.8094], ["O", 0.9838, 0.4881, 0.9663], ["La", 0.2577, 0.0301, 0.9363], ["O", 0.9538, 0.5034, 0.7875], ["O", 0.1654, 0.8161, 0.9646], ["N", 0.7107, 0.5699, 0.9015], ["O", 0.2932, 0.675, 0.9087], ["O", 0.4642, 0.8326, 0.6799], ["La", 0.0148, 0.1726, 0.9317], ["O", 0.4066, 0.2826, 0.9205], ["Sc", 0.7981, 0.5155, 0.7609], ["N", 0.5438, 0.2344, 0.6826], ["N", 0.8168, 0.6085, 0.622], ["O", 0.0851, 0.0239, 0.8019], ["O", 0.5864, 0.6414, 0.6943], ["O", 0.7009, 0.2216, 0.7542], ["La", 0.8195, 0.8631, 0.7928], ["O", 0.7769, 0.0837, 0.9129], ["O", 0.9636, 0.1369, 0.7555], ["Sc", 0.2067, 0.2177, 0.635], ["O", 0.6966, 0.465, 0.8024], ["La", 0.4512, 0.1526, 0.747], ["N", 0.1536, 0.3704, 0.6236], ["O", 0.3617, 0.5193, 0.7339], ["O", 0.9283, 0.8796, 0.7009], ["Sc", 0.4499, 0.7299, 0.7189], ["La", 0.4818, 0.4893, 0.7802], ["Sc", 0.8931, 0.59, 0.8212], ["La", 0.7473, 0.2546, 0.8052], ["O", 0.352, 0.1535, 0.6206], ["Sc", 0.8224, 0.3113, 0.9425], ["O", 0.3277, 0.6661, 0.9635], ["N", 0.0129, 0.0229, 0.6267], ["O", 0.2384, 0.1672, 0.7359], ["La", 0.0937, 0.5077, 0.6549], ["O", 0.3198, 0.6833, 0.6213], ["N", 0.1872, 0.3396, 0.9609], ["O", 0.5908, 0.4129, 0.7421], ["La", 0.0827, 0.7917, 0.7277], ["O", 0.3793, 0.9799, 0.7823], ["O", 0.3977, 0.9993, 0.9034], ["O", 0.0523, 0.716, 0.9079], ["N", 0.9107, 0.4725, 0.8524], ["La", 0.2464, 0.8039, 0.8725], ["O", 0.1635, 0.8325, 0.622], ["La", 0.6327, 0.348, 0.637], ["O", 0.3883, 0.4344, 0.8629], ["Sc", 0.6101, 0.4194, 0.9342], ["La", 0.4369, 0.3848, 0.7017], ["O", 0.9861, 0.4162, 0.9136], ["N", 0.2587, 0.0275, 0.8519], ["La", 0.4822, 0.6417, 0.648], ["La", 0.6107, 0.6411, 0.862], ["O", 0.5239, 0.0205, 0.621], ["La", 0.0369, 0.1428, 0.7056], ["N", 0.4834, 0.4556, 0.6233], ["La", 0.1272, 0.4833, 0.7495], ["La", 0.4634, 0.2279, 0.8736], ["La", 0.1959, 0.4477, 0.8381], ["La", 0.7899, 0.3234, 0.7035], ["O", 0.5803, 0.6952, 0.8105], ["O", 0.6722, 0.3318, 0.9664], ["O", 0.3735, 0.2332, 0.7883], ["La", 0.0333, 0.0033, 0.8574], ["O", 0.1365, 0.7896, 0.6816], ["O", 0.6105, 0.1702, 0.8451], ["O", 0.7025, 0.3184, 0.9088], ["O", 0.8399, 0.1683, 0.967], ["O", 0.6714, 0.837, 0.9638], ["La", 0.4515, 0.8128, 0.7923], ["La", 0.5371, 0.9016, 0.9287], ["O", 0.8584, 0.4192, 0.6601], ["O", 0.7885, 0.0964, 0.7045], ["La", 0.952, 0.8035, 0.6504], ["O", 0.6013, 0.7578, 0.9021], ["N", 0.6275, 0.8314, 0.7458], ["La", 0.3501, 0.9556, 0.6577], ["N", 0.2249, 0.404, 0.7904], ["O", 0.0114, 0.9974, 0.9648], ["O", 0.8237, 0.1987, 0.6194], ["La", 0.8144, 0.2222, 0.8735], ["O", 0.8711, 0.7623, 0.8371], ["La", 0.3624, 0.5072, 0.928], ["O", 0.0578, 0.0043, 0.907], ["O", 0.942, 0.5464, 0.7289], ["N", 0.8513, 0.7258, 0.7574], ["La", 0.8201, 0.7903, 0.9296]]}, "definitions": "The barrier for holes is the channel's valence edge less the insulator's, and that for electrons is the insulator's conduction edge less the channel's. By our own rule, the glass's valence edge passes over one filled level for every 20 anions, which in oxides usually puts it 0.2 to 0.7 eV under the highest, and with nitrogen can put it further. Its conduction edge passes over up to as many empty levels that are spread over fewer than ten atoms.", "run_times": ["r²SCAN and HSE06 on the channel's crystal (8 atoms): 8 s on 16 vCPUs (Intel Xeon).", "melt, quench and vibrations of the glass with PET-MAD, 6 runs (95 atoms): 594 to 1,835 s each on 4 vCPUs (AMD EPYC, Intel Xeon).", "r²SCAN relaxation of the glass in the DFT code, 6 runs (95 atoms): 384 to 1,148 s each on 16 vCPUs (Intel Xeon).", "levels of the glass in the DFT code, once with HSE06 and twice with dielectric-dependent PBE0, 6 runs (95 atoms): 436 to 797 s each on 16 vCPUs (Intel Xeon).", "melt and quench of the insulator on the channel with PET-MAD, 10 runs (271 atoms): 497 to 1,590 s each on 16 vCPUs (AMD EPYC, Intel Xeon).", "r²SCAN relaxation of the stack in the DFT code, 10 runs (367 atoms): 360 to 826 s each on 16 vCPUs (Intel Xeon)."]}